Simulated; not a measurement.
{"formula": "Sr2HfZrP4", "space_group": "P2/m", "property": "band gap", "method": {"name": "HSE06, without phonons or spin–orbit coupling, but for the values that name the coupling", "program": "dft", "known_error": "In our tests HSE06 closed several narrow gaps, of up to 0.3 eV, and an optical one of 0.75 eV. A zero can also be false where the real crystal has a lower symmetry."}, "values": {"band_gap_eV": 0.0, "band_gap_with_spin_orbit_eV": 0.0}, "structure": {"cell": {"a": 6.796, "b": 3.925, "c": 7.242, "beta": 108.24}, "sites": [["Sr", "1a", 0, 0, 0], ["Sr", "1e", 0.5, 0.5, 0], ["Hf", "1f", 0, 0.5, 0.5], ["Zr", "1g", 0.5, 0, 0.5], ["P", "2m", 0.2342, 0, 0.7088], ["P", "2n", 0.2612, 0.5, 0.2901]], "relaxed_in": "r²SCAN", "starting_structure": "a calculated one from the Alexandria database"}, "ground_state": {"method": "r²SCAN", "program": "dft", "energy_above_hull_meV_per_atom": 0, "band_gap_eV": 0.0, "band_gap_with_spin_orbit_eV": 0.0, "magnetic_order": "none"}, "notes_on_the_results": {"notes": ["The valence and conduction bands overlap, by at least 0.46 eV.", "When HSE06 is made self-consistent with spin–orbit coupling, any gap is still under 0.05 eV."]}, "run_times": {"this_property": ["HSE06 single point with band energies (8 atoms, 80 k-points, bands at 5 k-points): 22 s on 16 vCPUs (AMD EPYC).", "HSE06+SOC single point with band energies (8 atoms, 80 k-points, bands at 1 k-point): 1.8 min on 16 vCPUs (AMD EPYC).", "Together these used 34 vCPU-minutes."]}}